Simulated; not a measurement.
{"formula": "La3Co7Pd2", "space_group": "R-3m", "property": "plasma frequency and Fermi velocity", "method": {"name": "r²SCAN", "program": "The DFT code and BoltzTraP2 26.3.1", "known_error": "In our tests on 28 metals, its plasma frequencies missed the measured ones by 13% in the median and were mostly too high, most of all in the magnets Fe and FeSn, at 1.7 and 2.6 times the measured."}, "notes": ["BoltzTraP2 interpolated the bands from 290 irreducible k-points. The sums over the Fermi surface are at 300 K, without spin–orbit coupling. The plasma frequency is Drude's, unscreened. All electrons are taken to have one mean free path λ, which isn't calculated. Correlations that make electrons heavier are left out.", "These are the figures of the magnetic order that is given, and can change much with that order.", "The remaining notes are on the crystal's structure and ground state.", "r²SCAN puts the magnetic metals Cr, Fe and Co too low in energy beside many of their compounds, so one that has been made can seem unstable, most of all where that element is among its competing phases.", "r²SCAN can give a metal moments that are too large, or that the real one lacks, and can choose the wrong order."], "caution": "The crystal's structure or ground state is in some doubt; see the notes after the results.", "structure": {"cell": {"a": 5.062, "c": 27.008}, "sites": [["La", "3a", 0, 0, 0], ["La", "6c", 0, 0, 0.1385], ["Co", "3b", 0, 0, 0.5], ["Co", "18h", 0.1684, 0.8316, 0.2512], ["Pd", "6c", 0, 0, 0.3323]], "relaxed_in": "r²SCAN", "starting_structure": "a guess, made by putting other elements into a known structure and scaling its cell"}, "values": {"plasma_frequency_eV": 1.65, "rms_fermi_velocity_1e5_m_per_s": 2.46, "resistivity_times_mean_free_path_1e-16_ohm_m2": 48.0, "lowest_plasma_frequency_eV": 0.77, "highest_plasma_frequency_eV": 1.94, "resistivity_times_mean_free_path_along_best_axis_1e-16_ohm_m2": 35.5, "resistivity_times_mean_free_path_along_worst_axis_1e-16_ohm_m2": 163, "spin_polarisation_of_current_percent": 8}, "ground_state": {"method": "r²SCAN", "program": "dft", "energy_above_hull_meV_per_atom": 196, "magnetic_order": "ferrimagnetic", "kind_of_order_is_decided_in_this_method": false}, "notes_on_the_results": {"notes": ["The plasma frequency is 1.94 eV in the ab plane and 0.77 along c, with a root mean square of 1.65.", "The resistivity times λ is 35.5 × 10⁻¹⁶ Ω m² in the ab plane and 163 along c, with a harmonic mean of 48.0.", "The mean plasma frequency is 1.21 eV for the majority spin and 1.12 eV for the minority spin, which add in squares. In these sums the two spins have 0.11 and 0.17 states per eV and atom, with root-mean-square velocities of 2.87 and 2.15 × 10⁵ m/s. With one relaxation time, the current's spin polarisation is 8%, in favour of the majority spin.", "The remaining notes are on the crystal's structure and ground state.", "The magnetic order is undecided, since most of the net moment is that of Co spins, alone or in chains or layers, on which the other spins' couplings largely cancel, and no order was obtained that differs only in that these alternate.", "In its magnetic order, a distortion shifts atoms by up to 0.01 Å, which is averaged out in the structure that is given."]}, "run_times": {"this_property": ["r²SCAN single point with band energies, 5 runs (12 atoms, 500 k-points, spin-polarised): from 41 s (bands at 50 k-points) to 95 s (bands at 320 k-points) on 16 vCPUs (AMD EPYC), summing to 5.3 min.", "BoltzTraP2, band interpolation and Boltzmann transport, 3 runs (12 atoms, 16 bands): from 4 s (50 irreducible k-points) to 5 s (290 irreducible k-points) on 4 vCPUs (Intel Xeon), summing to 14 s.", "Together these used 86 vCPU-minutes."]}}